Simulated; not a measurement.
{"reaction": "Si(OtBu)4 + H2O → Si(OH)(OtBu)3 + tBuOH", "what": "Exchange of OtBu in tetrakis(tert-butoxy)silane with H2O, in the gas", "ligands": {"OtBu": "tert-butoxo", "OH": "hydroxo"}, "about": "Each species is calculated as one uncharged molecule in vacuum, in its lowest form found, whatever its form in a real solid, liquid or vapour. Molecules are chosen to fill series, and some have never been made.", "series": ["Exchange of OtBu in M(OtBu)4 with H2O, in the gas", "Exchange of X in SiX4 with H2O, in the gas", "Exchange of OtBu in Si(OtBu)4 with a co-reactant, in the gas"], "method": {"program": "The DFT code, in Gaussian basis sets, with all electrons and scalar relativity (X2C).", "structures": "Shapes, conformers and spins were searched with the learned potential OrbMol-v2. The lowest few of each spin were then relaxed in PBE0-D3(BJ), which also gave the harmonic vibrations. That used x2c-TZVPPall on C and H, and the energies' basis on other atoms.", "energies": "Single points on those structures, each with a search for lower electronic states, in x2c-TZVPPall (quadruple zeta from K on) with added diffuse functions, and with no counterpoise correction. Open shells are unrestricted, and so is a singlet where that lowers it. Each species has the spin that is lowest in ωB97M-V, which is the main method. ωB97M(2) is a double hybrid.", "thermal_terms": "An ideal gas at 1 bar, of rigid rotors with PBE0-D3(BJ)'s unscaled harmonic vibrations. The entropy of modes under about 100 cm⁻¹ is damped by Grimme's formula. Only one conformer counts, so entropies and free energies of floppy molecules are rough. All the methods share these terms, and the spin–orbit shift.", "charges_and_bond_orders": "Intrinsic charges and spin populations come from the DFT code's own form of intrinsic atomic orbitals, and bond orders are Wiberg–Mayer indices in similar orbitals.", "spin_orbit_coupling": "Only degenerate radicals' first-order lowering is counted, from their PBE0 orbitals, or for a free atom from the DFT code's built-in PBE atom."}, "check_against_measurements": "This reaction counts as unchecked, as the check had too few cases like it. On 30 measured exchange enthalpies (nearly all the mean, per ligand, of replacing all of a centre's halides, methyls or hydrides with HF or water), ωB97M-V is off by a mean of 5 kJ/mol (11%), and passes the marks that were set beforehand.", "check_of_the_search": "Of 139 random reactions that were searched again, with 2.5 times the effort and other random starts, 0 of 263 species and 2 of 32 saddles came out over 4 kJ/mol lower. The largest fall in a barrier was 41 kJ/mol (13%). The reaction enthalpies moved by a mean of 0.1 kJ/mol (0.04%). That leaves out 1 whose repeat hadn't ended.", "products_less_reactants": {"enthalpy_at_298_K_kJ_per_mol": {"ωB97M-V": 11.8, "PBE0-D3(BJ)": 8.2, "r²SCAN-D4": 6.3, "ωB97M(2)": 9.0}, "agreement": "The 4 values agree on its sign. They span 5 kJ/mol, or 47% of ωB97M-V's.", "its_parts_kJ_per_mol": {"ωB97M-V electronic energy": 11.1, "spin–orbit shift": 0.0, "PBE0-D3(BJ) zero-point energy": 4.5, "heating to 298 K": -3.9}, "PBE0-D3(BJ)_entropy_at_298_K_J_per_mol_K": 56, "ωB97M-V_Gibbs_energy_at_1_bar_kJ_per_mol": {"298 K": -5, "500 K": -18, "700 K": -32}, "D3(BJ)_dispersion's_part_of_PBE0's_value_kJ_per_mol": 20.6}, "barrier": {"path": "One step, in the reactant's spin, in which one molecule of the co-reactant binds to the centre, and passes a hydrogen to the leaving ligand's donor atom. No other mechanism was searched, and one may be faster. Any complex of the two reactants isn't calculated here. Where a Lewis acid meets a base such as NH3 or H2O, the barrier from their complex can be higher by 100 kJ/mol or more.", "search": "It's the lowest found in 48 tries with the learned potential OrbMol-v2, refined in PBE0-D3(BJ). Only the potential's own saddle, which lies close by, was followed downhill to both sides.", "check_against_measurements": "This kind of step is unchecked, as the check had no such case. A check on 9 measured activation energies (of β-hydride elimination from alkyls of B, Al and Ga, and of the decay of SiH4, Si2H6 and GeH4) missed its marks, as only 5 gave a saddle in PBE0. With ωB97M-V added for such saddles, 9 of the same cases give one, and ωB97M-V is off by a mean of 10 kJ/mol (6.3%), and most on Si2H6, whose saddle lies under its products. Its changes between like molecules are 83% off, and too few are clear for a verdict.", "from_the_separate_reactants_to_the_saddle_without_tunnelling": {"enthalpy_at_298_K_kJ_per_mol": {"ωB97M-V": 125.3, "PBE0-D3(BJ)": 122.2, "r²SCAN-D4": 117.8, "ωB97M(2)": 129.9}, "agreement": "The 4 values agree on its sign. They span 12 kJ/mol, or 10% of ωB97M-V's.", "its_parts_kJ_per_mol": {"ωB97M-V electronic energy": 129.4, "spin–orbit shift": 0.0, "PBE0-D3(BJ) zero-point energy": 2.8, "heating to 298 K": -6.9}, "PBE0-D3(BJ)_entropy_at_298_K_J_per_mol_K": -160, "ωB97M-V_Gibbs_energy_at_1_bar_kJ_per_mol": {"298 K": 173, "500 K": 204, "700 K": 235}, "D3(BJ)_dispersion's_part_of_PBE0's_value_kJ_per_mol": -14.2}, "saddle_in_PBE0-D3(BJ)": {"imaginary_wavenumber_cm⁻¹": 642, "breaking": [{"bond": "O–H", "length_Å": 1.313, "order": 0.31}, {"bond": "Si–O", "length_Å": 1.829, "order": 0.49}], "forming": [{"bond": "O–H", "length_Å": 1.097, "order": 0.51}, {"bond": "Si–O", "length_Å": 1.921, "order": 0.43}], "moving_hydrogen's_intrinsic_charge_e": 0.39, "centre's_intrinsic_charge_e": 1.73, "atoms_Å": "Si 0.000 0.000 0.000; C 1.651 1.800 2.478; C 1.777 1.979 0.969; C 3.229 2.237 0.599; C 0.904 3.140 0.516; O 1.421 0.771 0.317; H 0.613 1.615 2.763; H 1.986 2.697 3.002; H 2.271 0.966 2.817; H 3.599 3.145 1.079; H 3.851 1.397 0.911; H 3.326 2.350 -0.482; H 1.203 4.054 1.033; H 1.005 3.301 -0.556; H -0.148 2.948 0.729; C -0.917 2.568 -2.883; C -0.422 1.169 -2.534; C 1.068 1.067 -2.837; C -1.195 0.145 -3.357; O -0.710 0.982 -1.156; H -0.393 3.321 -2.295; H -1.985 2.654 -2.674; H -0.758 2.781 -3.942; H 1.448 0.077 -2.590; H 1.243 1.250 -3.900; H 1.632 1.802 -2.264; H -0.896 -0.864 -3.082; H -1.012 0.292 -4.424; H -2.268 0.254 -3.181; C 2.130 -2.539 -0.258; C 0.730 -2.625 -0.848; C 0.819 -3.113 -2.289; C -0.154 -3.567 -0.045; O 0.121 -1.340 -0.929; H 2.723 -1.798 -0.798; H 2.630 -3.506 -0.339; H 2.096 -2.257 0.792; H 1.432 -2.435 -2.885; H 1.262 -4.109 -2.332; H -0.176 -3.158 -2.735; H -1.152 -3.602 -0.485; H -0.232 -3.230 0.987; H 0.260 -4.578 -0.058; C -3.319 -0.563 -0.061; C -2.857 0.487 0.931; C -3.184 1.892 0.467; C -3.431 0.224 2.311; O -1.414 0.395 1.090; H -2.858 -0.397 -1.032; H -3.052 -1.563 0.286; H -4.404 -0.517 -0.171; H -2.695 2.094 -0.483; H -2.842 2.623 1.201; H -4.264 2.000 0.350; H -3.054 0.952 3.030; H -3.171 -0.780 2.656; H -4.518 0.301 2.283; O 0.173 -1.008 1.626; H -0.940 -0.326 1.769; H 0.922 -0.683 2.126"}}, "rates": {"method": "Transition-state theory for this one path, with no tunnelling or recrossing, for a free precursor molecule in 100 Pa of the co-reactant. It's capped where the step or its reverse would outrun the collisions of hard spheres 5 Å across. Where the two bind by over about 90 kJ/mol, most of the precursor can be held as their complex, and reacts more slowly than this. It's the forward rate alone, in the high-pressure limit, so a small molecule at a reactor's pressure can be far slower, and a surface far faster. The rates aren't checked against measurements, and an error of 10 kJ/mol changes one 8-fold at 300 °C. The methods share their entropies, whose error can be tenfold too, and isn't in the spread.", "200 °C": {"log10_of_the_rate_per_s": {"ωB97M-V": -12.1, "PBE0-D3(BJ)": -11.8, "r²SCAN-D4": -11.3, "ωB97M(2)": -12.6}, "spread_across_methods_in_powers_of_ten": 1.3, "in_ωB97M-V": {"set_by": "the saddle", "ΔH_kJ_per_mol": 125, "log10_of_the_prefactor_of_exp(−ΔH/RT)_per_s": 1.7}}, "300 °C": {"log10_of_the_rate_per_s": {"ωB97M-V": -9.6, "PBE0-D3(BJ)": -9.3, "r²SCAN-D4": -8.9, "ωB97M(2)": -10.0}, "spread_across_methods_in_powers_of_ten": 1.1, "in_ωB97M-V": {"set_by": "the saddle", "ΔH_kJ_per_mol": 126, "log10_of_the_prefactor_of_exp(−ΔH/RT)_per_s": 1.9}}, "400 °C": {"log10_of_the_rate_per_s": {"ωB97M-V": -7.8, "PBE0-D3(BJ)": -7.6, "r²SCAN-D4": -7.2, "ωB97M(2)": -8.1}, "spread_across_methods_in_powers_of_ten": 0.9, "in_ωB97M-V": {"set_by": "the saddle", "ΔH_kJ_per_mol": 126, "log10_of_the_prefactor_of_exp(−ΔH/RT)_per_s": 2.0}}}, "species": [{"species": "Si(OtBu)4", "name": "tetrakis(tert-butoxy)silane", "formula": "C16H36O4Si", "spin": "singlet", "starts_relaxed": {"by the learned potential": 48, "by DFT, until clearly higher": 2}, "in_PBE0-D3(BJ)": {"bonds_to_the_centre": [{"ligand": "OtBu", "count": 4, "distances_Å": {"Si–O": 1.625}, "bond_order": 0.78, "relaxed_force_constant_N_per_m": 480, "ligand's_intrinsic_charge_e": -0.44}], "angles_degrees": {"O–Si–O": [107, 114]}, "centre's_charge_e": {"intrinsic": 1.76, "Bader": 3.28}, "dipole_moment_D": 0.0, "highest_filled_level_eV": -7.63, "orbital_gap_eV": 7.39, "zero_point_energy_kJ_per_mol": 1333.4, "entropy_at_298_K_J_per_mol_K": 717, "strongest_harmonic_infrared_bands_[cm⁻¹,km/mol]": [[1079, 391], [1093, 801], [1223, 494], [1392, 151], [3138, 296]], "atoms_Å": "Si 0.000 0.000 0.000; C 2.103 1.536 2.306; C 2.009 1.748 0.802; C 3.388 1.969 0.206; C 1.099 2.925 0.482; O 1.516 0.547 0.204; H 1.117 1.329 2.720; H 2.514 2.422 2.794; H 2.757 0.689 2.524; H 3.857 2.858 0.633; H 4.027 1.108 0.408; H 3.317 2.098 -0.875; H 1.508 3.842 0.911; H 1.009 3.059 -0.596; H 0.101 2.769 0.894; C -1.344 2.018 -3.086; C -0.745 0.716 -2.582; C 0.705 0.594 -3.024; C -1.558 -0.472 -3.074; O -0.840 0.772 -1.157; H -0.771 2.868 -2.711; H -2.373 2.118 -2.738; H -1.341 2.049 -4.177; H 1.149 -0.331 -2.655; H 0.766 0.593 -4.114; H 1.294 1.432 -2.647; H -1.153 -1.400 -2.669; H -1.541 -0.524 -4.164; H -2.596 -0.376 -2.751; C 1.040 -2.539 1.571; C 0.914 -2.626 0.057; C 2.284 -2.554 -0.600; C 0.196 -3.905 -0.341; O 0.111 -1.558 -0.448; H 1.541 -1.617 1.868; H 1.622 -3.382 1.948; H 0.055 -2.562 2.041; H 2.773 -1.613 -0.351; H 2.914 -3.380 -0.266; H 2.182 -2.616 -1.685; H 0.077 -3.947 -1.424; H -0.795 -3.941 0.115; H 0.760 -4.782 -0.018; C -2.844 -0.981 0.971; C -2.177 0.162 1.723; C -2.829 1.490 1.369; C -2.241 -0.083 3.220; O -0.787 0.238 1.402; H -2.791 -0.822 -0.107; H -2.358 -1.929 1.203; H -3.896 -1.053 1.255; H -2.737 1.683 0.300; H -2.343 2.302 1.912; H -3.888 1.482 1.637; H -1.731 0.721 3.754; H -1.752 -1.025 3.472; H -3.277 -0.126 3.562"}}, {"species": "H2O", "name": "water", "formula": "H2O", "smiles": "O", "spin": "singlet"}, {"species": "Si(OH)(OtBu)3", "name": "tris(tert-butoxy)(hydroxy)silane", "formula": "C12H28O4Si", "spin": "singlet", "starts_relaxed": {"by the learned potential": 48, "by DFT, until clearly higher": 2}, "in_PBE0-D3(BJ)": {"bonds_to_the_centre": [{"ligand": "OH", "count": 1, "distances_Å": {"Si–O": 1.639}, "bond_order": 0.77, "relaxed_force_constant_N_per_m": 472, "ligand's_intrinsic_charge_e": -0.46}, {"ligand": "OtBu", "count": 3, "distances_Å": {"Si–O": 1.623}, "bond_order": 0.78, "relaxed_force_constant_N_per_m": 485, "ligand's_intrinsic_charge_e": -0.44}], "angles_degrees": {"O–Si–O": [105, 107, 108, 114, 115]}, "centre's_charge_e": {"intrinsic": 1.78, "Bader": 3.28}, "dipole_moment_D": 0.44, "highest_filled_level_eV": -7.74, "orbital_gap_eV": 7.48, "zero_point_energy_kJ_per_mol": 1038.4, "entropy_at_298_K_J_per_mol_K": 638, "strongest_harmonic_infrared_bands_[cm⁻¹,km/mol]": [[884, 194], [1089, 345], [1099, 472], [1222, 333], [3138, 238]], "atoms_Å": "Si 0.000 0.000 0.000; O -0.247 -1.036 -1.246; H 0.139 -0.768 -2.079; C -2.953 2.568 -0.292; C -2.403 1.340 0.413; C -2.469 1.514 1.922; C -3.161 0.095 -0.022; O -1.028 1.255 0.025; H -3.999 2.730 -0.025; H -2.884 2.447 -1.374; H -2.381 3.453 -0.007; H -3.505 1.619 2.251; H -2.027 0.652 2.422; H -1.921 2.409 2.222; H -2.773 -0.791 0.482; H -4.219 0.194 0.228; H -3.070 -0.053 -1.098; C 0.235 -2.096 3.307; C 0.250 -2.118 1.788; C 1.658 -2.375 1.276; C -0.715 -3.166 1.257; O -0.213 -0.828 1.379; H 0.910 -1.325 3.682; H -0.771 -1.878 3.670; H 0.549 -3.060 3.711; H 2.345 -1.605 1.633; H 1.682 -2.378 0.185; H 2.014 -3.344 1.629; H -0.417 -4.164 1.586; H -0.734 -3.147 0.167; H -1.723 -2.971 1.627; C 1.768 2.973 -0.349; C 2.164 1.700 0.383; C 3.648 1.425 0.216; C 1.805 1.795 1.859; O 1.493 0.596 -0.231; H 2.018 2.889 -1.408; H 0.695 3.143 -0.259; H 2.298 3.833 0.064; H 3.894 1.320 -0.841; H 4.241 2.240 0.634; H 3.922 0.499 0.725; H 2.063 0.871 2.379; H 0.738 1.978 1.990; H 2.352 2.617 2.325"}}, {"species": "tBuOH", "name": "tert-butanol", "formula": "C4H10O", "smiles": "CC(C)(C)O", "spin": "singlet"}], "run_times": ["search over shapes, conformers and spins, with the learned potential OrbMol-v2, 4 runs (3 to 57 atoms): 13 to 446 s each on 4 vCPUs (AMD EPYC).", "PBE0-D3(BJ) relaxations and vibrations, in the DFT code (57 atoms): 417 s on 32 vCPUs (AMD EPYC).", "single points in four functionals, with PBE0's charges and bond orders, in the DFT code, 2 runs (57 to 60 atoms): 283 to 286 s each on 32 vCPUs (AMD EPYC).", "PBE0-D3(BJ) relaxations and vibrations, in the DFT code, 2 runs (3 to 15 atoms): 7 to 30 s each on 4 vCPUs (AMD EPYC).", "single points in four functionals, with PBE0's charges and bond orders, in the DFT code, 2 runs (3 to 15 atoms): 13 to 38 s each on 4 vCPUs (AMD EPYC).", "PBE0-D3(BJ) relaxations and vibrations, in the DFT code (45 atoms): 445 s on 16 vCPUs (AMD EPYC).", "single points in four functionals, with PBE0's charges and bond orders, in the DFT code (45 atoms): 304 s on 16 vCPUs (AMD EPYC).", "search for the saddle point, with the learned potential OrbMol-v2 (60 atoms): 4,075 s on 4 vCPUs (AMD EPYC).", "PBE0-D3(BJ) saddle search and vibrations, in the DFT code (60 atoms): 618 s on 32 vCPUs (AMD EPYC)."]}